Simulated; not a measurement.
{"formula": "Li2ZnGeO4", "space_group": "Pc", "property": "dielectric response", "method": {"name": "r²SCAN perturbation theory, at 0 K", "program": "dft", "known_error": "In our tests against measurements, in r²SCAN, electronic permittivities of main-group and closed-shell compounds were typically 4% too high (65 crystals), and static ones under 20 were 4% off (85, mostly measured at room temperature)."}, "notes": ["The indices and the reflectance, at normal incidence, hold well below the gap and above the vibrations, and the polarisability is by Clausius and Mossotti's relation. A single permittivity is a mean over directions, and the single index and the reflectance follow from the mean electronic permittivity. The principal indices are listed lowest first, and the birefringence is their spread.", "Tensors have x along a and y in the plane of a and b, and a Born tensor is that of the atom at its site's listed position, with a row for each direction of the field. An element's sites are numbered in the structure's order.", "The listed frequencies are harmonic, at Γ and transverse, with each degenerate set given once. Stability away from Γ wasn't calculated.", "The static permittivity is for a cell that keeps its shape, so it leaves out any part from a piezoelectric strain.", "The remaining notes are on the crystal's structure and ground state.", "The gap in r²SCAN is typically 20 to 30% too narrow, by our tests."], "values": {"static_permittivity": 6.6, "electronic_permittivity": 3.09, "ionic_permittivity": 3.51, "refractive_index": 1.76, "principal_refractive_indices": [1.739, 1.768, 1.769], "birefringence": 0.03, "reflectance_below_the_gap": 0.076, "electronic_polarisability_Å3_per_formula_unit": 8.46, "static_permittivity_tensor": [[7.07, 0, -0.04], [0, 6.55, 0], [-0.04, 0, 6.19]], "electronic_permittivity_tensor": [[3.13, 0, 0], [0, 3.13, 0], [0, 0, 3.02]], "born_charges_e": [{"site": "Li1", "mean": 1.04, "tensor": [[1.05, -0.08, 0.04], [0.02, 0.95, -0.06], [-0.03, 0.02, 1.12]]}, {"site": "Li2", "mean": 1.02, "tensor": [[1.03, 0, -0.07], [-0.01, 1.03, -0.09], [0.07, 0.06, 1.01]]}, {"site": "Zn", "mean": 2.04, "tensor": [[2.09, -0.11, 0.18], [0.04, 2.16, 0.19], [-0.2, -0.16, 1.88]]}, {"site": "Ge", "mean": 3.03, "tensor": [[3.1, 0.15, -0.25], [-0.04, 3.04, 0.31], [0.28, -0.19, 2.95]]}, {"site": "O1", "mean": -1.77, "tensor": [[-2.3, 0.08, -0.17], [0.08, -1.39, 0.03], [-0.25, 0.18, -1.64]]}, {"site": "O2", "mean": -1.79, "tensor": [[-1.99, -0.17, 0.36], [-0.11, -1.54, 0.15], [0.29, 0.33, -1.85]]}, {"site": "O3", "mean": -1.79, "tensor": [[-1.49, -0.1, 0.06], [-0.16, -2.24, -0.15], [0.03, -0.31, -1.63]]}, {"site": "O4", "mean": -1.79, "tensor": [[-1.5, -0.03, -0.15], [-0.01, -2.02, -0.36], [-0.19, -0.39, -1.83]]}], "infrared_active_frequencies_cm-1": [116, 122, 129, 140, 176, 191, 205, 208, 214, 243, 269, 297, 313, 318, 329, 330, 363, 389, 404, 415, 420, 425, 426, 429, 432, 434, 444, 450, 453, 455, 470, 476, 489, 493, 496, 505, 553, 700, 703, 711, 715, 721, 743, 746, 751], "permittivity_that_each_adds": [0.0, 0.0, 0.0, 0.0, 0.09, 0.02, 0.08, 0.13, 0.12, 0.01, 0.04, 0.02, 0.09, 0.01, 0.03, 0.03, 0.04, 0.0, 0.15, 0.04, 0.03, 0.1, 0.07, 0.26, 0.17, 0.29, 0.17, 0.26, 0.12, 0.01, 0.15, 0.18, 0.0, 0.03, 0.19, 0.06, 0.0, 0.13, 0.11, 0.01, 0.09, 0.12, 0.04, 0.0, 0.0], "other_optical_frequencies_cm-1": [], "highest_polar_longitudinal_frequency_cm-1": 814}, "structure": {"cell": {"a": 5.028, "b": 5.421, "c": 8.069, "beta": 128.33}, "sites": [["Li", "2a", 0, 0.164, 0], ["Li", "2a", 0.2512, 0.3282, 0.7515], ["Zn", "2a", 0.7462, 0.3343, 0.2477], ["Ge", "2a", 0.4946, 0.1682, 0.5003], ["O", "2a", 0.1436, 0.1751, 0.4997], ["O", "2a", 0.3778, 0.3221, 0.2711], ["O", "2a", 0.6083, 0.1386, 0.0005], ["O", "2a", 0.8375, 0.3211, 0.7289]], "relaxed_in": "r²SCAN", "starting_structure": "a calculated one from the Materials Project"}, "ground_state": {"method": "r²SCAN", "program": "dft", "energy_above_hull_meV_per_atom": 0, "magnetic_order": "none"}, "notes_on_the_results": {"notes": ["Of the 3.51 that the ions add to the mean permittivity, 0.29 comes from the vibration at 434 cm⁻¹ (kinetic energy 52% O and 43% Li). The lowest vibration that adds 0.1 or more is at 208 cm⁻¹ (49% Zn, 35% Ge and 14% O), and adds 0.13. The polar vibrations' mean frequency, weighted by what each adds and taken over inverse squares, is 382 cm⁻¹. That leaves out those under 191 cm⁻¹, which together add only 0.09.", "The lowest optical vibration's kinetic energy is 53% Zn, 29% Ge and 17% O, and the highest one's 93% O."]}, "run_times": {"this_property": ["r²SCAN DFPT Γ-point phonons, permittivity and Born charges with their ground state (16 atoms, 54 k-points, further k-points of its own for the field's response): 2.0 min on 4 vCPUs (Intel Xeon 6975P-C)."]}}